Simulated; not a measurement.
{"formula": "Pb2B5O9I", "space_group": "Pnn2", "property": "Bader charges", "method": {"name": "r²SCAN, with Bader's analysis of the density", "program": "our DFT code", "known_error": "In our tests on over 100 crystals, our DFT code's and VASP's mean charges of an element differed by 0.01 e in the median, and by about 0.3 e at most, in perchlorates, where our DFT code's match a calculation with all the electrons."}, "notes": ["Sites are numbered by element in the order of the structure's list, and are given only where an element's atoms differ by 0.05 e or more.", "A Bader charge is not an oxidation state: in a salt it's usually smaller, and in an alloy it also counts how the atoms share the space.", "Our own script averages the atoms' charges, and gives any maximum of the density on a bond between two like atoms of a non-metal or metalloid to those atoms.", "The values leave out spin–orbit coupling.", "The remaining notes are on the crystal's structure and ground state.", "The gap in r²SCAN is typically 20 to 30% too narrow, by our tests.", "With spin–orbit coupling a gap in r²SCAN is usually too narrow, so it needn't be nearer the real one than the gap without."], "caution": "The crystal's structure or ground state is in some doubt; see the notes after the results.", "structure": {"cell": {"a": 11.602, "b": 11.77, "c": 6.518}, "sites": [["Pb", "4c", 0.0517, 0.238, 0], ["Pb", "4c", 0.2316, 0.4632, 0.3508], ["B", "4c", 0.01, 0.7533, 0.4778], ["B", "4c", 0.1811, 0.7312, 0.703], ["B", "4c", 0.2033, 0.8228, 0.3513], ["B", "4c", 0.2138, 0.2135, 0.536], ["B", "4c", 0.2332, 0.0459, 0.3175], ["O", "4c", 0.0558, 0.7202, 0.6619], ["O", "4c", 0.0795, 0.7944, 0.3252], ["O", "4c", 0.1052, 0.2599, 0.4367], ["O", "4c", 0.1921, 0.7648, 0.9174], ["O", "4c", 0.2143, 0.0873, 0.5102], ["O", "4c", 0.2214, 0.239, 0.7513], ["O", "4c", 0.2249, 0.9352, 0.259], ["O", "4c", 0.2319, 0.8206, 0.5722], ["O", "4c", 0.2387, 0.6213, 0.6618], ["I", "2a", 0, 0, 0.7959], ["I", "2b", 0, 0.5, 0.0599]], "relaxed_in": "r²SCAN", "starting_structure": "a measured one from the Crystallography Open Database"}, "values": {"mean_charges_e": {"Pb": 1.4, "B": 2.43, "O": -1.61, "I": -0.48}, "charges_of_unlike_sites_e": {"I1": -0.44, "I2": -0.51}, "mean_basin_volumes_Å3": {"Pb": 22.5, "B": 1.3, "O": 14.0, "I": 41.3}}, "ground_state": {"method": "r²SCAN", "program": "our DFT code", "energy_above_hull_meV_per_atom": 4, "magnetic_order": "none"}, "notes_on_the_results": {"notes": ["The remaining notes are on the crystal's structure and ground state.", "The ground state's band edges weren't searched for again with spin–orbit coupling, so its gap with that may be too wide."]}, "run_times": {"this_property": ["Our DFT code, r²SCAN single point with Bader charges (68 atoms, 54 k-points): 2.4 min on 16 vCPUs (Intel Xeon)."]}}